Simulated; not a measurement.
{"formula": "CsClO3", "space_group": "R3m", "property": "Seebeck coefficient against doping and temperature", "of": {"carriers": "holes"}, "method": {"name": "Boltzmann equation at a constant relaxation time, on HSE06's bands with spin–orbit coupling, as our own script fitted them to its levels and r²SCAN's", "program": "The DFT code and BoltzTraP2 26.3.1", "known_error": "In our only tests with gaps over 1 eV in r²SCAN, on three oxides and TiCoSb, whose gaps reach 2.2 eV, it fell short of all 14 measured coefficients, typically by a third."}, "notes": ["BoltzTraP2 interpolated the bands from 126 k-points that symmetry leaves distinct, and misses further points near the edges by about 1 meV.", "Each mass is that of one parabolic band with as many holes and the same conductivity or Seebeck coefficient.", "The values without an axis are for grains of all orientations side by side.", "While one sign of carrier conducts, the coefficient depends on how the relaxation time changes with energy, and not on its length. The second set of values has scattering in proportion to the density of states, which in doped crystals missed measurements by more, nearly always falling short, and sometimes had the wrong sign.", "Doping only moves the Fermi level in the static crystal's bands, which is crude at 10²¹ per cm³. Phonon drag and polarons are left out, and whether the crystal can be so doped or so heated isn't calculated.", "The remaining notes are on the crystal's structure and ground state.", "The gap in r²SCAN is typically 20 to 30% too narrow, by our tests."], "caution": "Some of these results are doubtful; see the notes after them.", "values": {"net_doping_per_cm3": [1e+18, 1e+19, 1e+20, 1e+21], "seebeck_coefficient_microvolt_per_K": {"300 K": [665, 467, 273, 107], "600 K": [755, 556, 359, 170], "900 K": [798, 599, 401, 206]}, "seebeck_coefficient_with_scattering_by_density_of_states_microvolt_per_K": {"300 K": [603, 405, 212, 51], "600 K": [692, 494, 296, 108], "900 K": [743, 545, 347, 152]}, "seebeck_coefficient_by_axis_microvolt_per_K": {"a": {"300 K": [670, 472, 278, 115], "600 K": [770, 572, 374, 188], "900 K": [816, 618, 420, 225]}, "c": {"300 K": [662, 464, 269, 102], "600 K": [745, 546, 349, 158], "900 K": [784, 585, 387, 190]}}, "conductivity_over_relaxation_time_1e18_per_ohm_m_s": {"300 K": [0.0074, 0.074, 0.72, 6.1], "600 K": [0.0052, 0.052, 0.51, 4.4], "900 K": [0.0036, 0.036, 0.35, 3.2]}, "conductivity_over_relaxation_time_by_axis_1e18_per_ohm_m_s": {"a": {"300 K": [0.0041, 0.041, 0.41, 3.5], "600 K": [0.0031, 0.031, 0.31, 2.8], "900 K": [0.0023, 0.023, 0.23, 2.1]}, "c": {"300 K": [0.014, 0.14, 1.4, 11], "600 K": [0.0092, 0.092, 0.91, 7.7], "900 K": [0.006, 0.06, 0.59, 5.2]}}, "fermi_level_below_the_valence_band_top_eV": {"300 K": [-0.14, -0.08, -0.02, 0.07], "600 K": [-0.34, -0.22, -0.1, 0.03], "900 K": [-0.57, -0.39, -0.21, -0.03]}, "conductivity_mass_in_electron_masses": {"300 K": [3.8, 3.8, 3.9, 4.6], "600 K": [5.5, 5.5, 5.5, 6.4], "900 K": [7.9, 7.9, 8.0, 8.9]}, "seebeck_mass_in_electron_masses": {"300 K": [3.8, 3.8, 3.8, 3.9], "600 K": [3.8, 3.8, 3.8, 3.7], "900 K": [3.5, 3.5, 3.5, 3.4]}, "highest_power_factor_over_relaxation_time_1e10_W_per_m_K2_s": {"300 K": 7.5, "600 K": 13, "900 K": 13}, "doping_at_that_power_factor_per_cm3": {"300 K": 5e+20, "600 K": 9e+20, "900 K": 1e+21}, "seebeck_coefficient_at_that_power_factor_microvolt_per_K": {"300 K": 150, "600 K": 179, "900 K": 206}, "gap_of_these_bands_eV": 6.96}, "structure": {"cell": {"a": 6.434, "c": 8.211}, "sites": [["Cs", "3a", 0, 0, 0], ["Cl", "3a", 0, 0, 0.4644], ["O", "9b", 0.1241, 0.8759, 0.3953]], "relaxed_in": "r²SCAN", "starting_structure": "a measured one from the Crystallography Open Database"}, "ground_state": {"method": "r²SCAN", "program": "dft", "energy_above_hull_meV_per_atom": 90, "magnetic_order": "none"}, "notes_on_the_results": {"notes": ["The bands are r²SCAN's, corrected by a fit to HSE06's own levels at 60 k-points. Near the edges the fit misses a point that is left out of it by about 4 meV, on average.", "The bands have a gap of 6.96 eV, against a gap of 5.77 eV in r²SCAN with spin–orbit coupling.", "Within 0.3 eV of their top, the valence bands have maxima at the zone-boundary point k = (0, 0, 1.5) (one valley). Here k is in the reciprocal axes of the conventional cell. Valleys with a barrier of under 15 meV between them count as one.", "The highest power factor is sought among the dopings of 10¹⁷ to 10²¹ per cm³ that give the coefficient the carriers' own sign, and leave the Fermi level within 0.5 eV of the gap. At 900 K it is still rising at one of those limits."]}, "run_times": {"this_property": ["r²SCAN+SOC single point with band energies, 3 runs (5 atoms, 108 k-points): from 12 s (bands at 12 k-points) to 23 s (bands at 58 k-points) on 4 vCPUs (Intel Xeon), summing to 51 s.", "r²SCAN+SOC single point with band energies (5 atoms, 108 k-points, bands at 84 k-points): 10 s on 16 vCPUs (AMD EPYC).", "Gaussian-process model of a hybrid's correction to the bands, 3 runs: 2 to 3 s each on 4 vCPUs (Intel Xeon), summing to 7 s.", "HSE06+SOC single point with band energies, 2 runs (5 atoms, 54 k-points, light settings): 57 s (bands at 20 k-points) and 1.9 min (bands at 28 k-points) on 16 vCPUs.", "BoltzTraP2, band interpolation and Boltzmann transport (5 atoms, 10 bands, 126 irreducible k-points): 6 s on 4 vCPUs (Intel Xeon).", "BoltzTraP2, band interpolation and search for valleys (5 atoms, 10 bands, 126 irreducible k-points): 2 s on 4 vCPUs (Intel Xeon).", "Together these used 53 vCPU-minutes."]}}